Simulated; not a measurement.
{"formula": "V6PdSi", "space_group": "Pm-3", "property": "plasma frequency and Fermi velocity", "method": {"name": "r²SCAN", "program": "The DFT code and BoltzTraP2 26.3.1", "known_error": "In our tests on 28 metals, its plasma frequencies missed the measured ones by 13% in the median and were mostly too high, most of all in the magnets Fe and FeSn, at 1.7 and 2.6 times the measured."}, "notes": ["BoltzTraP2 interpolated the bands from 121 irreducible k-points. The sums over the Fermi surface are at 300 K, without spin–orbit coupling. The plasma frequency is Drude's, unscreened. All electrons are taken to have one mean free path λ, which isn't calculated. Correlations that make electrons heavier are left out.", "These are the figures of the magnetic order that is given, and can change much with that order."], "caution": "The crystal's structure or ground state is in some doubt; see the notes after the results.", "structure": {"cell": {"a": 4.734}, "sites": [["V", "6f", 0.2546, 0, 0.5], ["Pd", "1a", 0, 0, 0], ["Si", "1b", 0.5, 0.5, 0.5]], "relaxed_in": "r²SCAN", "starting_structure": "a calculated one from the Open Quantum Materials Database"}, "values": {"plasma_frequency_eV": 3.12, "rms_fermi_velocity_1e5_m_per_s": 2.03, "resistivity_times_mean_free_path_1e-16_ohm_m2": 11.2, "spin_polarisation_of_current_percent": -12}, "ground_state": {"method": "r²SCAN", "program": "dft", "energy_above_hull_meV_per_atom": 32, "magnetic_order": "ferromagnetic", "kind_of_order_is_decided_in_this_method": false}, "notes_on_the_results": {"notes": ["The mean plasma frequency is 2.07 eV for the majority spin and 2.33 eV for the minority spin, which add in squares. In these sums the two spins have 0.82 and 0.38 states per eV and atom, with root-mean-square velocities of 1.63 and 2.69 × 10⁵ m/s. With one relaxation time, the current's spin polarisation is 12%, in favour of the minority spin.", "The remaining notes are on the crystal's structure and ground state.", "The magnetic order is undecided, since the lowest states are too close to rank with confidence. DFT often gives a metal weak moments that the real one lacks, so this one's may not be real."]}, "run_times": {"this_property": ["r²SCAN single point with band energies (8 atoms, 864 k-points, bands at 48 k-points, spin-polarised): 23 s on 4 vCPUs (AMD EPYC).", "r²SCAN single point with band energies, 2 runs (8 atoms, 864 k-points, spin-polarised): 13 s (bands at 121 k-points) and 17 s (bands at 320 k-points) on 16 vCPUs (AMD EPYC).", "BoltzTraP2, band interpolation and Boltzmann transport, 2 runs (8 atoms): 7 s (14 bands, 48 irreducible k-points) and 7 s (15 bands, 121 irreducible k-points) on 4 vCPUs (AMD EPYC).", "Together these used 10 vCPU-minutes."]}}